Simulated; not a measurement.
{"material": "amorphous SiO₂/largely crystalline HfO₂ with an oxide layer of 50% Po and 50% Ti", "family": "dipole layers between amorphous silica and largely crystalline hafnia", "design": {"dopant": "Po", "codopant": "Ti", "share": 50}, "added_cations_1e14_per_cm2": {"Po": 3.63, "Ti": 3.63}, "method": "Learned potentials made this structure. NEP89 quenched the two films, and PET-MAD relaxed them, and then, with every mass set to 25 u, melted the middle of the stack at 5000 K, held it at 3200 K for 4.5 ps, cooled it to 1400 K in 9 ps and then to 100 K, and relaxed it. r²SCAN at 500 eV (PAW, Γ point, dipole correction) then relaxed it for up to 12 steps, towards 0.12 eV/Å. Atoms tagged 0 stayed where the potentials put them, and those tagged 2 moved as one body. The undoped stacks' and crystalline oxides' values were calculated beforehand in the DFT code, with the same PAW files. A threshold shift is the vacuum step of a blank, which is the same stack with a layer of HfO₂, less this stack's.", "check_against_measurements": "This method missed its check: for six elements, differences between mean shifts were 0.32 V off, where 0.25 was allowed and predicting no change gives 0.44. That supports a large change's direction, and not its size. The other quantities are unchecked. No measured shift was compared for Po. Measured with Ti alone, in other stacks: about +0.25 V for 1 nm of its oxide (Maeng et al., Applied Physics Letters 96, 082905, 2010).", "limits": "There is no silicon channel, gate metal or fixed charge, and the layer was put at the interface by hand. The potentials have no explicit long-range electrostatics. PET-MAD's energies favour large dipoles more than r²SCAN's do, so it probably exaggerates differences between layers. The slab's free faces can set its gap. The melt's height is fixed by an assumed volume for each oxide, which the added thickness mostly repeats.", "note": "This is one small glass. Its step scatters from glass to glass by 0.6 to 1.2 V, depending on the layer, so only the mean of many is a prediction. A state's shares are as the DFT code divides it among the atoms, and another division would give other shares.", "zero_of_the_shifts": "The blank only adds HfO₂ to HfO₂, which should shift nothing, yet its vacuum step lies 0.26 ± 0.05 V from that of the stack with no layer, for an unknown cause. So the zero of these shifts is unsure by about that much, and those from the blank were mostly more negative than the measured ones.", "threshold_shift_of_all_cells_V": {"mean": -0.823, "standard_error": 0.069, "cells": 125, "mean_from_the_stack_with_no_layer": -0.55}, "r2SCAN": {"vacuum_step_hafnia_less_silica_eV": -1.173, "slab_gap_eV": 3.176, "highest_filled_state_shares": {"O": 0.92, "Si": 0.0, "Hf": 0.01, "Po": 0.04, "Ti": 0.02}, "lowest_empty_state_shares": {"O": 0.21, "Si": 0.0, "Hf": 0.02, "Po": 0.02, "Ti": 0.74}, "threshold_shift_V": 0.197, "largest_force_left_eV_per_angstrom": 0.096, "dopants": {"Po": {"effective_coordination_number": 3.82, "oxygen_bond_angstrom": 2.093, "share_of_its_oxygens_on_Si": 0.38, "share_of_its_oxygens_on_Hf": 0.31}, "Ti": {"effective_coordination_number": 4.87, "oxygen_bond_angstrom": 1.931, "share_of_its_oxygens_on_Si": 0.05, "share_of_its_oxygens_on_Hf": 0.68}}, "Si_O_Si_bridges": 44, "oxygens_on_one_Si": 8, "O_O_bonds": 0}, "structure_from_the_learned_potentials": {"cell_angstrom": [10.5, 10.5, 29.0], "elements": "O O O O O O Si O Si Si Si O O O O O Si Si Si O O O O O O Si Si Si O O O Si O O O O Si O O O O Si O O O O Si Si O O Si Si O O Si O O O O O Si Si Si Si O O O Si O O O Si O O Hf O O Hf O Hf O O O Hf O Hf O O O O Hf O Hf Hf Hf Hf O O O O O O Hf O O O Hf O Hf O O O O Hf O O Hf Hf O O O Hf O O Hf O Hf O O O Hf Hf O O O Hf Hf O O O O Hf O O Po Ti O O Po O O O O O O O O O Po O Ti O O Ti Po Ti O O", "tags": "101110011011010001010010011000100001011110010000100011110011111001010101211122122221221112212111211211222111121122221212211221122111221221112221111111111111111111111111", "positions_angstrom": [[8.141, 2.639, 9.709], [5.072, 6.774, 6.303], [4.746, 7.118, 9.675], [8.544, 4.44, 11.629], [2.053, 8.342, 11.231], [7.881, 7.636, 5.966], [1.552, 8.604, 6.308], [4.692, 2.766, 12.041], [4.032, 5.688, 9.576], [4.148, 9.952, 6.14], [6.991, 10.085, 11.172], [2.681, 5.77, 10.4], [2.979, 3.093, 6.21], [4.87, 4.54, 10.306], [3.766, 5.393, 8.033], [9.77, 1.144, 8.397], [4.413, 2.364, 6.441], [4.372, 1.244, 11.614], [8.202, 1.289, 8.801], [1.316, 6.184, 12.501], [1.189, 4.68, 7.792], [5.832, 3.13, 6.133], [0.935, 10.422, 12.463], [2.469, 7.542, 7.172], [9.342, 5.638, 5.244], [1.624, 6.798, 11.017], [1.94, 0.63, 13.499], [9.357, 4.074, 5.691], [6.7, 7.83, 8.157], [0.802, 9.751, 7.172], [0.559, 6.774, 9.81], [0.252, 5.694, 8.653], [4.373, 0.968, 5.593], [9.897, 6.681, 7.652], [2.63, 5.498, 5.71], [7.208, 6.26, 10.247], [3.447, 0.871, 8.594], [2.852, 6.83, 14.667], [0.598, 9.976, 9.819], [6.228, 5.028, 12.452], [9.972, 8.449, 11.698], [7.42, 2.819, 6.413], [1.883, 1.278, 8.411], [1.777, 4.514, 14.378], [0.444, 3.66, 5.603], [4.423, 2.023, 8.03], [1.805, 4.212, 6.335], [0.62, 0.262, 8.411], [5.821, 0.56, 11.661], [3.784, 10.035, 7.733], [9.432, 7.019, 6.112], [6.34, 7.835, 6.58], [3.39, 0.72, 12.776], [9.935, 4.546, 9.465], [6.31, 7.481, 9.676], [3.748, 6.602, 18.487], [8.34, 2.939, 5.005], [7.462, 1.465, 7.346], [3.738, 5.159, 12.742], [3.719, 0.848, 10.189], [4.864, 4.354, 11.927], [7.516, 5.67, 11.728], [2.481, 5.72, 13.561], [3.541, 6.37, 6.758], [8.438, 3.956, 7.089], [7.694, 0.116, 9.792], [2.795, 9.296, 5.435], [9.269, 3.518, 10.49], [5.598, 9.187, 6.015], [10.238, 2.638, 11.464], [0.24, 7.899, 5.569], [0.747, 9.342, 11.283], [7.754, 3.089, 21.977], [1.141, 10.414, 17.946], [2.28, 6.613, 19.937], [0.832, 2.953, 18.286], [7.753, 10.09, 21.977], [3.915, 1.335, 22.474], [10.178, 3.501, 15.978], [1.25, 6.584, 23.569], [7.798, 1.337, 23.934], [10.282, 6.586, 22.175], [10.281, 3.086, 22.177], [7.51, 3.193, 19.789], [2.545, 4.835, 23.945], [1.25, 3.084, 23.57], [8.439, 5.146, 16.66], [3.66, 1.329, 20.333], [8.951, 1.365, 20.312], [7.797, 4.836, 23.932], [6.505, 3.083, 23.564], [3.66, 8.35, 20.374], [9.167, 4.835, 22.461], [2.136, 3.134, 19.876], [4.748, 4.66, 18.55], [7.613, 10.008, 19.872], [0.104, 1.334, 23.99], [8.618, 2.428, 14.222], [7.451, 1.408, 16.365], [5.358, 1.334, 23.995], [9.471, 6.772, 18.367], [6.411, 8.665, 10.737], [1.251, 10.083, 23.57], [0.103, 4.836, 23.991], [2.504, 6.588, 21.988], [6.416, 8.241, 20.167], [10.232, 4.697, 17.781], [8.855, 4.812, 20.268], [4.993, 1.284, 18.728], [10.28, 10.084, 22.178], [2.177, 10.311, 14.859], [1.207, 2.005, 13.973], [5.028, 10.084, 22.182], [6.504, 6.583, 23.563], [2.545, 1.338, 23.946], [5.357, 8.333, 23.995], [2.765, 9.812, 16.653], [9.168, 1.335, 22.462], [3.93, 2.824, 14.764], [2.502, 3.089, 21.986], [7.755, 6.588, 21.976], [5.065, 8.356, 18.674], [3.637, 4.754, 20.312], [2.545, 8.337, 23.943], [3.917, 8.334, 22.472], [8.895, 8.357, 20.404], [7.839, 6.654, 19.816], [5.357, 4.834, 23.994], [7.797, 8.336, 23.931], [6.494, 1.353, 20.109], [2.208, 10.046, 19.924], [10.168, 1.322, 18.7], [0.103, 8.333, 23.992], [5.028, 3.084, 22.182], [5.997, 3.047, 18.322], [6.504, 10.083, 23.564], [9.168, 8.334, 22.461], [6.5, 3.558, 15.471], [8.792, 2.926, 18.17], [3.648, 10.021, 18.533], [5.029, 6.583, 22.18], [3.915, 4.834, 22.473], [2.502, 10.09, 21.987], [9.16, 10.003, 18.433], [5.683, 1.72, 15.134], [8.215, 3.041, 16.064], [1.148, 8.272, 19.626], [1.131, 5.003, 19.672], [10.217, 3.382, 13.527], [1.617, 8.12, 16.984], [9.543, 8.265, 16.387], [7.499, 7.533, 15.016], [3.915, 4.999, 16.584], [1.405, 5.517, 16.963], [6.157, 10.057, 18.401], [8.208, 6.775, 12.65], [4.448, 0.964, 16.655], [7.805, 9.885, 12.572], [8.863, 8.431, 13.537], [3.494, 3.012, 18.386], [2.895, 6.769, 16.505], [6.751, 7.164, 17.914], [4.122, 8.3, 16.629], [8.082, 6.963, 16.602], [2.51, 3.5, 16.041], [10.348, 8.53, 17.935], [1.096, 1.281, 20.167], [6.392, 5.068, 19.702]]}, "structure_after_r2SCAN": {"cell_angstrom": [10.5, 10.5, 29.0], "elements": "O O O O O O Si O Si Si Si O O O O O Si Si Si O O O O O O Si Si Si O O O Si O O O O Si O O O O Si O O O O Si Si O O Si Si O O Si O O O O O Si Si Si Si O O O Si O O O Si O O Hf O O Hf O Hf O O O Hf O Hf O O O O Hf O Hf Hf Hf Hf O O O O O O Hf O O O Hf O Hf O O O O Hf O O Hf Hf O O O Hf O O Hf O Hf O O O Hf Hf O O O Hf Hf O O O O Hf O O Po Ti O O Po O O O O O O O O O Po O Ti O O Ti Po Ti O O", "tags": "101110011011010001010010011000100001011110010000100011110011111001010101211122122221221112212111211211222111121122221212211221122111221221112221111111111111111111111111", "positions_angstrom": [[8.161, 2.625, 9.732], [5.072, 6.774, 6.303], [4.807, 7.059, 9.725], [8.661, 4.424, 11.651], [2.112, 8.316, 11.192], [7.881, 7.636, 5.966], [1.552, 8.604, 6.308], [4.758, 2.676, 11.997], [4.061, 5.649, 9.574], [4.148, 9.952, 6.14], [7.056, 10.027, 11.16], [2.707, 5.736, 10.384], [2.979, 3.093, 6.21], [4.879, 4.454, 10.247], [3.766, 5.393, 8.033], [9.77, 1.144, 8.397], [4.413, 2.364, 6.441], [4.412, 1.156, 11.589], [8.202, 1.289, 8.801], [1.373, 6.148, 12.485], [1.189, 4.68, 7.792], [5.832, 3.13, 6.133], [0.949, 10.372, 12.433], [2.469, 7.542, 7.172], [9.342, 5.638, 5.244], [1.663, 6.774, 11.002], [1.986, 0.556, 13.456], [9.357, 4.074, 5.691], [6.7, 7.83, 8.157], [0.802, 9.751, 7.172], [0.594, 6.758, 9.801], [0.252, 5.694, 8.653], [4.373, 0.968, 5.593], [9.897, 6.681, 7.652], [2.63, 5.498, 5.71], [7.263, 6.163, 10.192], [3.447, 0.871, 8.594], [2.967, 6.778, 14.577], [0.613, 9.947, 9.798], [6.298, 4.907, 12.379], [10.052, 8.355, 11.664], [7.42, 2.819, 6.413], [1.883, 1.278, 8.411], [1.89, 4.441, 14.319], [0.444, 3.66, 5.603], [4.423, 2.023, 8.03], [1.805, 4.212, 6.335], [0.62, 0.262, 8.411], [5.84, 0.437, 11.66], [3.784, 10.035, 7.733], [9.432, 7.019, 6.112], [6.34, 7.835, 6.58], [3.433, 0.628, 12.74], [9.93, 4.539, 9.44], [6.373, 7.413, 9.675], [3.888, 6.507, 18.378], [8.34, 2.939, 5.005], [7.462, 1.465, 7.346], [3.808, 5.09, 12.668], [3.744, 0.793, 10.171], [4.921, 4.263, 11.864], [7.575, 5.61, 11.692], [2.565, 5.655, 13.504], [3.541, 6.37, 6.758], [8.438, 3.956, 7.089], [7.694, 0.1, 9.768], [2.795, 9.296, 5.435], [9.325, 3.492, 10.481], [5.598, 9.187, 6.015], [10.342, 2.625, 11.404], [0.24, 7.899, 5.569], [0.789, 9.294, 11.248], [7.892, 2.994, 21.848], [1.298, 10.334, 17.824], [2.416, 6.525, 19.821], [0.976, 2.87, 18.17], [7.891, 9.996, 21.848], [4.053, 1.241, 22.345], [10.301, 3.397, 15.886], [1.388, 6.49, 23.44], [7.936, 1.243, 23.805], [10.42, 6.492, 22.046], [10.419, 2.992, 22.048], [7.643, 3.094, 19.67], [2.683, 4.74, 23.816], [1.388, 2.99, 23.441], [8.608, 5.088, 16.522], [3.788, 1.25, 20.189], [9.084, 1.278, 20.17], [7.935, 4.742, 23.803], [6.642, 2.989, 23.435], [3.794, 8.255, 20.247], [9.305, 4.741, 22.332], [2.29, 3.031, 19.754], [4.894, 4.578, 18.432], [7.76, 9.915, 19.748], [0.242, 1.24, 23.861], [8.726, 2.373, 14.105], [7.595, 1.301, 16.238], [5.496, 1.239, 23.866], [9.622, 6.686, 18.261], [6.547, 8.574, 10.75], [1.388, 9.989, 23.441], [0.241, 4.742, 23.862], [2.642, 6.494, 21.859], [6.554, 8.149, 20.058], [10.369, 4.624, 17.706], [9.002, 4.714, 20.111], [5.145, 1.181, 18.596], [10.418, 9.99, 22.049], [2.224, 10.223, 14.804], [1.301, 1.95, 13.913], [5.166, 9.99, 22.053], [6.642, 6.489, 23.434], [2.683, 1.244, 23.817], [5.495, 8.239, 23.866], [2.922, 9.712, 16.55], [9.306, 1.241, 22.333], [4.052, 2.734, 14.701], [2.64, 2.995, 21.858], [7.893, 6.494, 21.848], [5.208, 8.26, 18.572], [3.783, 4.65, 20.179], [2.683, 8.243, 23.814], [4.055, 8.24, 22.343], [9.039, 8.266, 20.267], [7.981, 6.559, 19.7], [5.495, 4.74, 23.866], [7.934, 8.242, 23.802], [6.623, 1.251, 19.988], [2.349, 9.966, 19.806], [10.313, 1.236, 18.572], [0.241, 8.239, 23.863], [5.166, 2.99, 22.053], [6.134, 2.952, 18.218], [6.642, 9.989, 23.435], [9.306, 8.24, 22.332], [6.621, 3.501, 15.405], [8.923, 2.842, 18.047], [3.799, 9.926, 18.42], [5.167, 6.489, 22.051], [4.053, 4.74, 22.344], [2.64, 9.996, 21.858], [9.312, 9.914, 18.303], [5.826, 1.673, 15.01], [8.349, 2.936, 15.968], [1.294, 8.185, 19.497], [1.276, 4.911, 19.566], [10.343, 3.325, 13.474], [1.767, 8.031, 16.883], [9.705, 8.154, 16.256], [7.58, 7.531, 14.975], [4.049, 4.916, 16.46], [1.543, 5.419, 16.877], [6.31, 9.951, 18.283], [8.191, 6.758, 12.61], [4.625, 0.842, 16.516], [7.926, 9.881, 12.534], [8.929, 8.378, 13.473], [3.626, 2.931, 18.222], [3.044, 6.676, 16.418], [6.891, 7.05, 17.82], [4.268, 8.194, 16.518], [8.223, 6.888, 16.504], [2.647, 3.423, 15.967], [10.498, 8.444, 17.822], [1.226, 1.19, 20.044], [6.532, 4.977, 19.584]]}, "run_times": ["melt and quench of 2 cells with the learned potential PET-MAD, 64 runs (168 atoms): 2,137 to 4,847 s each on 4 vCPUs (AMD EPYC, Intel Xeon).", "r²SCAN relaxation, 127 runs (168 atoms): 443 to 2,405 s each on 16 vCPUs (AMD EPYC, Intel Xeon).", "HSE06 single point, 4 runs (168 atoms): 873 to 1,854 s each on 16 vCPUs (AMD EPYC, Intel Xeon)."]}